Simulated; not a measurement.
{"formula": "La3AgSiTe7", "space_group": "P6_3", "property": "band gap under pressure", "method": {"name": "r²SCAN+rVV10, from cells of slightly less and more volume with the shape and atoms relaxed, at 0 K", "program": "dft", "known_error": "In our tests of r²SCAN on nine mostly stiff crystals without moments, the gap's dE/d ln V was on average 1.0 eV from the measured one and its dE/dP 7 meV per GPa, though a soft crystal's error per GPa can be many times that."}, "notes": ["The slopes leave out spin–orbit coupling, which can change them.", "The remaining notes are on the crystal's structure and ground state.", "r²SCAN+rVV10 puts Cu's and Ag's filled d levels too high, so such a compound's gap is typically 0.6 to 1.1 eV too narrow, and can close.", "With spin–orbit coupling a gap in r²SCAN+rVV10 is usually too narrow, so it needn't be nearer the real one than the gap without."], "caution": "The crystal's structure or ground state is in some doubt; see the notes after the results.", "structure": {"cell": {"a": 11.551, "c": 6.553}, "sites": [["Ag", "2a", 0, 0, 0], ["La", "6c", 0.1283, 0.3562, 0.0327], ["Si", "2b", "1/3", "2/3", 0.6221], ["Te", "2b", "1/3", "2/3", 0.2425], ["Te", "6c", 0.0962, 0.2672, 0.5195], ["Te", "6c", 0.1027, 0.5823, 0.7731]], "relaxed_in": "r²SCAN+rVV10", "starting_structure": "a guess, made by putting other elements into another crystal's structure, and relaxing or resizing it with learned potentials"}, "values": {"gap_slope_with_pressure_meV_per_GPa": -37.4, "gap_slope_with_log_volume_eV": 1.74, "least_direct_gap_slope_with_log_volume_eV": 1.9, "hydrostatic_bulk_modulus_GPa": 46.6}, "ground_state": {"method": "r²SCAN+rVV10", "program": "dft", "energy_above_hull_meV_per_atom": 0, "band_gap_eV": 1.27, "band_gap_with_spin_orbit_eV": 1.04, "magnetic_order": "none"}, "notes_on_the_results": {"notes": ["With 2% less and more volume (steps of 0.02 in ln V), and the shape and atoms relaxed, the pressure changes by +0.97 and −0.89 GPa, which is a bulk modulus of 46.6 GPa. Each 1% of volume changes a by 0.35% and c by 0.31%.", "The r²SCAN+rVV10 gap changes by −35 meV when squeezed and by +35 meV when stretched, so dE/d ln V is 1.74 eV and dE/dP is −37.4 meV per GPa.", "The least direct gap changes by −38 meV when squeezed and by +38 meV when stretched, so its dE/d ln V is 1.90 eV and its dE/dP is −40.8 meV per GPa.", "The remaining notes are on the crystal's structure and ground state.", "The ground state's band edges weren't searched for again with spin–orbit coupling, so its gap with that may be too wide."]}, "run_times": {"this_property": ["r²SCAN+rVV10 relaxation in a fixed cell, 7 runs (24 atoms, 96 k-points): from 47 s to 1.8 min (both of those: 4 steps) on 16 vCPUs, summing to 8.1 min.", "r²SCAN+rVV10 single point with band energies, 3 runs (24 atoms, 16 k-points, bands at 36 k-points): 31 to 66 s each on 16 vCPUs (Intel Xeon), summing to 2.3 min.", "Together these used 2.8 vCPU-hours."]}}